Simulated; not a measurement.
{"formula": "Sr7Mn4O12", "space_group": "P2_1/c", "property": "surface energy and band edges", "of": {"face": "(0 1 1)", "termination": "half a plane of O, with O at 0.18 Å beneath it as cut"}, "method": {"name": "r²SCAN+U (U = 1.7 eV on Mn) on a slab, with HSE06 for the band edges that are marked so", "program": "dft", "known_error": "Magnets with a gap are untested, and on ten faces of other crystals ionisation energies were on average 0.8 eV too low in r²SCAN and 0.4 eV off in HSE06, and up to 1.7 and 1.1 too low. No slab in those tests had a U."}, "notes": ["The slab was started in the crystal's magnetic order, and no other was tried at the face.", "The band edges are the crystal's own, and leave out the face's states in the gap.", "The moments are sizes, for each element's outermost atoms, however deep those lie. Each is within a sphere whose radius is about 0.4 of its atom's shortest bond, so a change in that bond at the face changes the value by that alone.", "The cut leaves half of one plane on each side, and a face that ends in a whole plane can have very different values.", "The cut breaks 18.6 Sr–O (2.45 to 2.80 Å), 6.2 Mn–O (1.95 to 2.24 Å) and 2.1 Mn–Mn (2.55 Å) bonds per nm², for the two new faces together.", "In the slab's middle, the orbitals that have a U started from the crystal's own filling. Near its faces they went on from a thinner slab's, which had started from that too. The free atoms were slightly shaken. The outer ions' other fillings weren't searched, and one may lie lower.", "The slab is bare and stoichiometric. A learned potential (PET-OMat) chose its cut and starting positions, from which r²SCAN+U relaxed it, with its middle held. A reconstruction may have been missed.", "The remaining notes are on the crystal's structure and ground state.", "In our tests on oxides, the gap in r²SCAN with a U missed measured ones by 0.5 eV on average, and was about as often too wide as too narrow.", "r²SCAN+U can choose the wrong magnetic order, or give one to a crystal that really has none."], "caution": "Some of these results are doubtful; see the notes after them.", "structure": {"cell": {"a": 6.957, "b": 9.649, "c": 10.038, "beta": 93.45}, "sites": [["Sr", "2a", 0, 0, 0], ["Sr", "4e", 0.1646, 0.1498, 0.2894], ["Sr", "4e", 0.3529, 0.0105, 0.6713], ["Sr", "4e", 0.5008, 0.6824, 0.4686], ["Mn", "4e", 0.07, 0.6581, 0.9344], ["Mn", "4e", 0.2631, 0.6753, 0.727], ["O", "4e", 0.0038, 0.6023, 0.738], ["O", "4e", 0.1723, 0.2293, 0.5299], ["O", "4e", 0.1792, 0.6664, 0.3295], ["O", "4e", 0.3245, 0.5772, 0.9272], ["O", "4e", 0.3362, 0.5223, 0.6239], ["O", "4e", 0.4925, 0.2429, 0.2875]], "relaxed_in": "r²SCAN+U (U = 1.7 eV on Mn)", "starting_structure": "a measured one from the Crystallography Open Database", "slab": {"atoms": 138, "thickness_A": 20.9, "surface_cell": {"a": 6.96, "b": 13.92, "gamma": 87.5}}}, "values": {"surface_energy_J_per_m2": 1.1, "ionisation_energy_eV": 3.74, "electron_affinity_eV": 1.54, "ionisation_energy_hse06_eV": 4.0, "electron_affinity_hse06_eV": 1.19, "gap_at_face_eV": 1.58, "empty_surface_states_below_conduction_bottom_eV": 0.62, "tensile_surface_stress_averaged_over_directions_N_per_m": 0.1, "outer_atoms_move_out_from_slab_middle_A": {"O": -1.37}, "moment_within_spheres_of_topmost_atoms_μB": {"Mn": {"least": 2.97, "greatest": 3.71}}, "their_moment_within_spheres_in_the_crystal_μB": {"Mn": {"least": 3.13, "greatest": 3.51}}}, "ground_state": {"method": "r²SCAN+U", "program": "dft", "energy_above_hull_meV_per_atom": 31, "magnetic_order": "antiferromagnetic"}, "notes_on_the_results": {"notes": ["Relaxing moves O atoms by up to 1.6 Å, so the values are of a face that has rearranged, and may no longer end as it was cut.", "In HSE06 the crystal and the slab may have their open shells in different states, so its band edges are less sure."]}, "run_times": {"this_property": ["The learned potential PET-OMat, first guess at the structure, which DFT may not use (46 atoms): 10 s on 4 vCPUs (Intel Xeon).", "The learned potential PET-OMat, screening and relaxations of candidate slabs, 4 runs: from 2.2 min (at most 96 atoms, 1 face) to 14 min (at most 200 atoms, 6 faces) on 16 vCPUs (AMD EPYC), summing to 26 min.", "r²SCAN+U single point, 21 runs (spin-polarised): from 28 s (46 atoms, 18 k-points) to 12 min (138 atoms, 15 k-points, cell with vacuum) on 16 vCPUs (AMD EPYC), summing to 99 min.", "r²SCAN+U single point, 4 runs (138 atoms, 48 k-points, spin-polarised, cell with vacuum): 23 to 49 min each on 32 vCPUs, summing to 2.1 h.", "r²SCAN+U relaxation in a fixed cell, 12 runs (spin-polarised): from 77 s (46 atoms, 18 k-points, 5 steps) to 23 min (92 atoms, 6 k-points, cell with vacuum, 29 steps) on 16 vCPUs (AMD EPYC), summing to 94 min.", "r²SCAN+U single point with band energies, 4 runs (spin-polarised): from 26 s (46 atoms, 12 k-points, bands at 1 k-point) to 19 min (138 atoms, 15 k-points, bands at 17 k-points, cell with vacuum) on 16 vCPUs (AMD EPYC), summing to 52 min.", "HSE06 single point with band energies (46 atoms, 12 k-points, bands at 2 k-points, spin-polarised): 1.9 min on 32 vCPUs (AMD EPYC).", "HSE06 single point (92 atoms, 2 k-points, spin-polarised, cell with vacuum): 73 min on 32 vCPUs (AMD EPYC).", "HSE06 single point, unfinished (92 atoms, 6 k-points, spin-polarised, cell with vacuum): 20 h on 32 vCPUs (AMD EPYC).", "Together these used 820 vCPU-hours.", "These runs were for 7 cuts of its faces together."]}}